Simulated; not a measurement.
{"material": "amorphous Ge₃₀Si₂₈Se₄₂", "nominal_atomic_percent": {"Ge": 30.0, "Se": 42.0, "Si": 28.0}, "how_its_cells_were_made": "A learned potential (a NEP) cooled 6 melts of about 100 atoms (starting temperature 1200 K) at 0.7 K/ps, under 0.3 GPa, and another, PET-MAD, annealed them. VASP, in r²SCAN+rVV10 without spin, then relaxed each glass's atoms and volume at 0 K. The melts were cooled under a load, which was chosen to bring six trial glasses near their measured densities. So fast a quench leaves more disorder than a real glass has, and the composition may really crystallise or unmix.", "cell": "Number 3 of 6. One cell's values scatter about the glass's.", "atoms_in_the_cell": {"Ge": 30, "Se": 42, "Si": 28}, "structure": {"method": "A learned potential's quench, last relaxed in r²SCAN+rVV10 by our DFT code.", "cubic_cell_side_angstrom": 13.75, "positions_angstrom": {"Ge": [[6.9, 9.62, 10.98], [3.57, 7.64, 12.6], [13.51, 0.38, 9.46], [4.28, 2.68, 13.49], [3.44, 6.3, 1.09], [8.71, 0.06, 0.96], [1.8, 0.99, 10.77], [6.13, 10.5, 0.9], [12.46, 1.01, 0.02], [12.44, 13.43, 11.63], [6.7, 12.8, 13.67], [4.51, 12.64, 4.1], [7.54, 10.3, 2.98], [0.01, 3.16, 13.75], [0.11, 4.92, 3.06], [10.96, 5.71, 0.67], [6.44, 12.04, 11.32], [5.89, 8.56, 13.01], [6.19, 9.79, 5.15], [4.95, 0.58, 0.83], [1.34, 3.04, 2.08], [1.97, 2.75, 12.39], [1.52, 0.58, 2.65], [3.74, 10.8, 1.54], [2.02, 12.86, 12.42], [2.93, 10.93, 9.41], [0.58, 11.69, 9.44], [2.88, 13.08, 0.97], [13.56, 11.65, 13.06], [7.82, 0.19, 3.25]], "Se": [[12.94, 10.63, 7.77], [13.12, 13.31, 2.96], [5.42, 5.23, 10.85], [1.12, 8.63, 3.26], [0.43, 6.97, 8.42], [10.36, 8.75, 9.19], [11.23, 8.73, 3.85], [8.58, 6.53, 11.21], [9.92, 2.03, 8.31], [7.6, 5.03, 7.93], [3.74, 12.62, 7.97], [0.14, 7.38, 13.61], [1.1, 13.35, 6.27], [7.63, 2.25, 10.86], [13.53, 10.02, 11.09], [4.82, 7.48, 2.7], [2.99, 2.53, 5.36], [12.08, 5.35, 11.04], [0.96, 5.73, 5.16], [10.26, 9.38, 13.0], [3.75, 5.07, 7.72], [8.45, 6.67, 4.14], [10.53, 12.22, 10.55], [9.78, 3.83, 13.09], [3.81, 9.58, 5.43], [10.13, 12.0, 1.64], [2.43, 9.49, 13.73], [2.04, 4.94, 11.08], [11.14, 13.15, 6.24], [7.57, 3.79, 2.1], [3.96, 11.47, 11.58], [3.87, 1.8, 9.7], [6.15, 1.95, 7.25], [5.64, 4.84, 4.76], [7.26, 13.04, 9.29], [13.57, 3.52, 8.16], [3.77, 8.76, 8.9], [11.07, 5.78, 6.56], [8.82, 2.2, 4.59], [12.42, 2.46, 5.24], [6.51, 12.18, 5.85], [7.13, 8.57, 7.03]], "Si": [[9.53, 7.67, 0.62], [3.77, 4.07, 9.76], [2.68, 0.34, 4.75], [5.84, 11.81, 8.02], [4.57, 3.05, 3.76], [11.41, 4.93, 2.89], [5.72, 4.17, 6.91], [12.99, 0.2, 5.12], [3.61, 3.92, 1.72], [13.34, 5.46, 6.89], [10.71, 6.56, 4.42], [10.52, 1.57, 6.12], [9.12, 11.94, 3.82], [7.62, 6.87, 13.3], [10.31, 1.87, 0.66], [1.19, 6.81, 1.85], [5.93, 9.55, 8.72], [5.53, 0.92, 3.17], [9.81, 3.15, 2.62], [7.78, 2.85, 8.58], [11.7, 10.49, 9.69], [9.12, 8.75, 11.1], [3.35, 9.16, 3.24], [7.61, 4.53, 13.7], [6.14, 3.53, 12.15], [9.15, 8.45, 2.82], [0.14, 5.13, 9.72], [12.91, 5.36, 13.19]]}}, "density": {"method": "The volume that VASP's r²SCAN+rVV10 gave after the learned potential's quench.", "known_error": "It was about 4% under the measured density in 32 chalcogenide glasses and films.", "g_per_cm3": 4.01}, "thermal_conductivity": {"method": "Calculated by the harmonic theory of Allen and Feldman, in r²SCAN+rVV10 without spin, by our plane-wave PAW DFT code. That relaxed the cell's atoms again at its volume, to 0.003 eV/Å, and found its force constants by perturbation theory, at 300 eV and Γ. They were interpolated to 4×4×4 wavevectors, with the long-ranged forces of the Born charges. A mode's diffusivity sums its couplings to the others by the heat flux, and we gave that sum's delta function a Gaussian's standard deviation of 0.55 meV, which is four spacings of the lower half of the modes. The modes have Bose–Einstein statistics, and the structure is frozen at every temperature. Anharmonicity, the long free paths of sound waves, any electrons' heat and a film's interfaces are left out.", "known_error": "It usually reads low, and it failed its check on changes. For about 35 chalcogenide glasses and films at room temperature, it gave a median of about 0.75 of the measured value, and 0.6 to 1.15 for eight in ten. Most bulk selenides read about 0.7, as did Ge₂Sb₂Te₅, the best-measured film, while one laboratory's films and two Te-rich glasses mostly read high. It followed the changes among bulk Ge–Ga–Se glasses, but among like tellurides it did worse than assuming none. Other temperatures are unchecked, and many such glasses soften or crystallise below 600 K.", "at_300_k_w_per_m_k": 0.214, "along_x_y_and_z_at_300_k_w_per_m_k": [0.22, 0.18, 0.241], "by_temperature_w_per_m_k": {"100 K": 0.178, "150 K": 0.197, "200 K": 0.206, "250 K": 0.211, "300 K": 0.214, "400 K": 0.217, "500 K": 0.219, "600 K": 0.219}}, "dielectric_response": {"method": "Perturbation theory in r²SCAN+rVV10 by our DFT code, on one shifted k-point, with the ions' part from the harmonic modes at Γ. One soft mode can dominate that part in a cell.", "known_error": "These weren't checked against measurements, and defect levels in a quenched cell's gap can inflate them. In 99 chalcogenide cells the electronic constant was a median 6% above that of a method in VASP, and the static one 9%. In this cell, the program warned that the k-points may be too few for this response.", "electronic_dielectric_constant": 9.5, "static_dielectric_constant": 11.9, "mean_born_charges_e": {"Ge": 0.67, "Se": -1.52, "Si": 1.55}}, "run_times": ["r²SCAN+rVV10 relaxation, perturbation theory with a field and Allen–Feldman sums in our DFT code (100 atoms): 727 s on 16 vCPUs (AMD EPYC)."]}